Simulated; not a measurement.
{"formula": "MgGe2VO6", "space_group": "P2_1/c", "property": "magnetic ground state among collinear orders", "method": {"name": "r²SCAN+U (U = 1 eV on V)", "program": "dft", "known_error": "On oxides and halides with a U in our tests, it told rightly whether a magnet has a net moment or is an antiferromagnet in 158 of 184, missed measured ordered moments by 0.3 μB on average, and gave an order to 10 of 11 that really have none. Its competing phases and elements may have used any of our builds. Put on one zero, their energies agreed within 0.13 meV per atom in nine of ten, but about one magnetic run in fifty ended in another state."}, "notes": ["The moments are spins alone, and a site's is that within a sphere whose radius is about 0.4 of its atom's shortest bond.", "In our tests on oxides, the gap in r²SCAN with a U missed measured ones by 0.5 eV on average, and was about as often too wide as too narrow."], "caution": "Some of these results are doubtful; see the notes after them.", "structure": {"cell": {"a": 9.835, "b": 9.068, "c": 5.356, "beta": 104.25}, "sites": [["Mg", "4e", 0.2418, 0.0125, 0.4472], ["Ge", "4e", 0.059, 0.1602, 0.8342], ["Ge", "4e", 0.4567, 0.1558, 0.2561], ["V", "4e", 0.246, 0.6617, 0.4561], ["O", "4e", 0.1123, 0.1788, 0.1811], ["O", "4e", 0.1243, 0.6571, 0.7419], ["O", "4e", 0.1407, 0.0149, 0.729], ["O", "4e", 0.3611, 0.6548, 0.17], ["O", "4e", 0.3704, 0.5094, 0.6996], ["O", "4e", 0.3876, 0.2063, 0.5247]], "relaxed_in": "r²SCAN+U (U = 1 eV on V)", "starting_structure": "a calculated one from the Materials Project"}, "values": {"magnetic_order": "antiferromagnetic", "kind_of_order_is_decided_in_this_method": true, "net_moment_μB_per_formula_unit": 0.0, "site_moments_μB": {"V": [2.2, -2.2]}, "list_of_orders": [{"order": "the ground state's order (spins opposed in all of the V–V pairs at 3.18 Å, all at 5.65 Å and all at 5.72 Å)", "energy_meV_per_magnetic_atom": -50}, {"order": "spins opposed in all of the V–V pairs at 3.18 Å, none at 5.65 Å and all at 5.72 Å", "energy_meV_per_magnetic_atom": -50}, {"order": "spins opposed in all of the V–V pairs at 3.18 Å, all at 5.65 Å and none at 5.72 Å", "energy_meV_per_magnetic_atom": -49}, {"order": "spins opposed in all of the V–V pairs at 3.18 Å, none at 5.65 Å and none at 5.72 Å", "energy_meV_per_magnetic_atom": -49}, {"order": "parallel spins", "energy_meV_per_magnetic_atom": 0}]}, "ground_state": {"method": "r²SCAN+U", "program": "dft", "energy_above_hull_meV_per_atom": 53}, "notes_on_the_results": {"notes": ["By their coarse meshes of k-points, the list's energies can be several meV off.", "Another structure of this formula, one from the Materials Project in space group C2/c, lies 12 meV per atom below the crystal.", "Spins are opposed in all of the V–V pairs at 3.12 Å. The spins form alternating (1 0 −1) layers, 2.6 Å apart.", "This is the lowest state found from 14 collinear starts. The list's distances and energies, per V, are from rougher runs with fewer k-points, on the structure relaxed from parallel spins. With the two compared states relaxed and with the full k-points, this state lies 60 meV per V below parallel spins. The list leaves out further states, from −25 up."]}}